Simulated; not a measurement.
{"formula": "Tl2HgBr4", "space_group": "C2/m", "property": "Bader charges", "method": {"name": "r²SCAN+rVV10, with Bader's analysis of the density", "program": "our DFT code", "known_error": "In our tests on over 100 crystals, our DFT code's and VASP's mean charges of an element differed by 0.01 e in the median, and by about 0.3 e at most, in perchlorates, where our DFT code's match a calculation with all the electrons."}, "notes": ["Sites are numbered by element in the order of the structure's list, and are given only where an element's atoms differ by 0.05 e or more.", "A Bader charge is not an oxidation state: in a salt it's usually smaller, and in an alloy it also counts how the atoms share the space.", "Our own script averages the atoms' charges, and gives any maximum of the density on a bond between two like atoms of a non-metal or metalloid to those atoms.", "The values leave out spin–orbit coupling.", "The remaining notes are on the crystal's structure and ground state.", "Without spin–orbit coupling, the gap in r²SCAN+rVV10 of a halide of Tl or Pb is typically about 10% too narrow."], "caution": "The crystal's structure or ground state is in some doubt; see the notes after the results.", "structure": {"cell": {"a": 13.297, "b": 4.502, "c": 8.589, "beta": 118.85}, "sites": [["Tl", "4i", 0.3487, 0, 0.3104], ["Hg", "2a", 0, 0, 0], ["Br", "4i", 0.0532, 0, 0.333], ["Br", "4i", 0.3345, 0, 0.9245]], "relaxed_in": "r²SCAN+rVV10", "starting_structure": "a calculated one from the Alexandria database"}, "values": {"mean_charges_e": {"Tl": 0.69, "Hg": 0.75, "Br": -0.53}, "charges_of_unlike_sites_e": {"Br1": -0.5, "Br2": -0.57}, "mean_basin_volumes_Å3": {"Tl": 31.2, "Hg": 21.6, "Br": 35.1}}, "ground_state": {"method": "r²SCAN+rVV10", "program": "our DFT code", "energy_above_hull_meV_per_atom": 27, "magnetic_order": "none"}, "notes_on_the_results": {"notes": ["The remaining notes are on the crystal's structure and ground state.", "The crystal's strongest bonds, judged by their lengths, formed layers before its relaxation, and now form a three-dimensional network."]}, "run_times": {"this_property": ["Our DFT code, r²SCAN+rVV10 single point with Bader charges (7 atoms, 192 k-points): 33 s on 4 vCPUs (Intel Xeon)."]}}